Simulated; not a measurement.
{"film": "amorphous In–Ga–Zn oxide (In:Ga:Zn = 5:1:6)", "defect": "one H in an oxygen vacancy", "method": "Plane-wave PAW DFT in VASP 6.6.1, with the potentials In_d, Ga_d_GW, Zn, O and H, at 450 eV, in a periodic amorphous cell of about 72 metal atoms, made self-consistent at the one k-point (¼, ¼, ¼). Each run begins with a rough one in PBEsol, which in a charged cell gives a BRMIX warning, as it starts from neutral atoms. Every run is a single point at a structure that r²SCAN relaxed in our DFT code, in a cell that a learned potential had quenched. A defect's structure is a minimum from a search about one site. It needn't be the lowest there, nor its charge the stable one. The cell has one defect for about 100 O, and a uniform background cancels any charge. Its O are matched to the perfect film's by the least movement, which also names any vacant site, and a distance from the defect is from the nearest of that site and its H. r²SCAN and LAK are meta-GGAs, and HSE06 is a screened hybrid. A shift is a core electron's binding energy, as XPS sees it, less its element's mean in the perfect cell. An initial-state shift has no hole, and is that of the depth of r²SCAN's 1s level, for the metals too. A shift with the hole comes from the cost in total energy of taking an electron from one atom's O 1s, In 3d, Ga 2p or Zn 2p shell and out of the cell, while the valence electrons relax, without spin, and the atoms and the other core electrons are held. That cost less the 1s level's depth is set against its mean over eight O, or two atoms of that metal, drawn at random from the perfect cell, and the difference is added to the initial-state shift. A defect's cell is aligned with the perfect one on the levels of the half of the atoms that lie furthest from the defect. The atoms described are any hydroxyl's O, the nearest metal to any H on metal and, where electrons are trapped, the nearby metal or pair of metals whose spheres gain most s electrons in r²SCAN. Beside an H, those must also match the metals that hold the electrons in our DFT code. If that leaves no O or no metal, the most changed one is added, which is that within 4 Å whose 1s level the defect moves most, up or down. In, Ga and Zn count as bonded to O within 2.65, 2.35 and 2.5 Å, and to H within 2.45, 2.2 and 2.25, and H to O within 1.3.", "film's_making": "The film is modelled by 7 cubic, periodic and stoichiometric cells of 162 atoms, with no surface and no hydrogen of their own. A learned potential cooled each from a melt, at 10 K/ps from 1,900 to 700 K, at no pressure. 1 more of this film's cells was dropped for beginning to crystallise. r²SCAN relaxed the cells to zero pressure, though a cube keeps a shear stress of about 1 GPa, and aged them: it put a vacancy (neutral, and +2) or a proton at each O, or a hydride beside each metal atom, relaxed, undid that and relaxed again, and kept any form that was over 0.04 eV lower with no O–O or metal–metal bond. A wider search can still find lower ones. A sputtered or ALD film isn't made so, and its structure may differ.", "known_errors": "An initial-state shift can have the wrong sign beside a defect: in our first 450 or so defects, r²SCAN's hole added 0.4 to 1.0 eV at a hydroxyl, and took 0.3 to 1.0 eV from a metal with trapped electrons, 0.2 ± 0.1 from a hydride's metal and 0.1 ± 0.2 from an O beside a vacancy. Beside a charged defect that was alone, with no free carriers, the shifts would be roughly 0.2 eV higher for each positive charge and lower for each negative one, which can be 100% of them, and that isn't added. The few drawn atoms leave the zero of the shifts with a hole unsure by about 0.04 eV, or 8% of a shift of 0.5 eV. In five defects' cells, a cutoff of 600 eV or four k-points moved r²SCAN's shifts by at most 0.01 eV, or 2% of their mean size. Between gases, such shifts were within about 5% of those of PySCF with all electrons, though each metal had only two or three gases. No larger cell was tried, and no second code has repeated a film.", "lab_check": "Against hydroxyls' measured O 1s shifts in eight crystalline hydroxides and oxyhydroxides, r²SCAN's were 14% (0.16 eV) off on average, mostly too small, which passes our bar of 25%. LAK's and HSE06's were 12% off. In amorphous InGaZnO₄, ZnGa₂O₄ and ZnAl₂O₄, seven separations of O 1s from a metal's line, less the same in that metal's own oxide, were 92% (0.23 eV) off in r²SCAN, which misses that bar, though the sources themselves scatter by 0.1 to 0.3 eV. The shifts of metal–metal bonds in GaSe and InSe had the right sign and were 33% too small, but are too few for a test. No shift at a vacancy or a hydride was checked.", "series": "XPS shifts: single H atoms in oxygen vacancies in amorphous In–Ga–Zn oxide (In:Ga:Zn = 5:1:6)", "cell": {"name": "cell 4, site 81", "atoms_with_no_defect": "In30 Ga6 Zn36 O90", "side_Å": 12.75, "film's_density_g/cm³": 6.14}, "charge": "−1", "hydrogen_is": "H on metal", "metals_about_the_vacant_site_in_the_perfect_film": "In2Zn2", "atoms_within_4_Å_of_the_defect_or_described_below,_by_their_numbers_in_this_cell,_xyz_in_Å": "the vacant site: 3.24 -1.69 -0.54; H 161: 0.00 0.00 0.00; Zn 62: -1.05 -0.11 1.17; Zn 37: 3.52 -3.08 0.50; In 1: 1.75 -1.24 0.66; O 147: 2.24 0.11 -0.85; Zn 48: 4.15 0.35 -1.23; Zn 43: -0.69 2.49 -0.19; O 77: 4.24 -4.05 -1.23; In 3: 2.73 -3.36 -2.56; O 146: -0.47 1.74 -2.05; O 92: 0.06 -2.55 1.14; O 109: 1.79 -1.50 -2.94; O 103: -1.91 1.85 1.16; O 120: 2.23 0.49 1.87; O 96: -2.76 -0.90 0.55; Zn 64: 2.34 1.91 0.19; O 127: 5.30 -3.02 1.24; In 20: 1.32 0.74 -2.63; O 145: -0.51 -0.43 3.01; O 130: 6.08 -0.34 -1.11; In 18: -6.13 -2.00 -0.04; O 74: 0.98 3.29 0.43; O 73: 1.55 -4.64 -1.23; O 82: 4.32 1.45 0.52; O 142: 4.41 0.22 -3.22; O 86: 2.40 -4.16 1.80; In 12: -2.14 0.64 -2.74; Zn 71: 0.99 0.82 3.29; Zn 41: -3.46 0.94 0.30; In 26: -2.79 -2.45 -0.89; O 100: -0.55 -0.36 -3.81; O 95: 4.06 -2.89 -4.21; Zn 70: 4.07 0.84 2.41", "about_this_form": ["A wider search in r²SCAN has since found a lower form at this site and charge.", "In r²SCAN this form's highest filled level lies over the conduction edge or within 0.3 eV of it, so in a larger cell the band may take its electrons.", "Its H is bonded as at charge +1, and metals nearby trap the two further electrons. Except in Ga-rich films with no In, such forms nearly always lie over their site's form at +1 in HSE06, even with the Fermi level at the conduction edge."], "atoms": [{"line": "O 1s of atom 86", "is": "the most changed O within 4 Å", "neighbours_(and_how_many_O_each_metal_has)": "Ga at 1.86 Å (4 O), Zn at 2.03 Å (3 O), In at 2.15 Å (6 O), Zn at 2.45 Å (5 O)", "from_the_defect_Å": 3.5, "in_the_perfect_film": "Ga at 1.89 Å (4 O), Zn at 1.96 Å (4 O), In at 2.24 Å (6 O), In at 2.48 Å (5 O)", "moved_from_there_Å": 0.67, "initial-state_shift_in_r²SCAN_eV": -0.41, "of_which_the_change_from_the_perfect_film_eV": -0.7, "shift_with_the_hole_eV": {"r²SCAN": -0.44, "LAK": -0.47, "HSE06": -0.51}}, {"line": "Zn 2p of atom 62", "is": "the nearest metal to an H on metal", "neighbours": "O at 1.94, 1.99 and 2.14 Å; H at 1.58 Å; nearest metal Zn at 2.77 Å", "from_the_defect_Å": 1.58, "in_the_perfect_film": "O at 1.98, 1.99, 2.02 and 2.08 Å; nearest metal Zn at 2.78 Å", "moved_from_there_Å": 0.23, "initial-state_shift_in_r²SCAN_eV": 0.45, "of_which_the_change_from_the_perfect_film_eV": 0.3, "shift_with_the_hole_eV": {"r²SCAN": 0.08, "LAK": 0.06, "HSE06": 0.03}}, {"line": "In 3d of atom 1", "is": "a metal with a share of the trapped electrons", "neighbours": "O at 2.08, 2.16 and 2.19 Å; H at 2.24 Å; nearest metal Zn at 2.56 Å", "from_the_defect_Å": 1.97, "in_the_perfect_film": "O at 2.09, 2.10, 2.12, 2.14 and 2.48 Å; nearest metal Zn at 2.93 Å", "moved_from_there_Å": 0.16, "s_electrons_gained_in_r²SCAN": 0.12, "initial-state_shift_in_r²SCAN_eV": -0.01, "of_which_the_change_from_the_perfect_film_eV": -0.31, "shift_with_the_hole_eV": {"r²SCAN": -0.71, "LAK": -0.77, "HSE06": -0.81}}, {"line": "Zn 2p of atom 37", "is": "a metal with a share of the trapped electrons", "neighbours": "O at 1.92, 2.03 and 2.11 Å; nearest metal In at 2.56 Å", "from_the_defect_Å": 1.76, "in_the_perfect_film": "O at 1.88, 1.96, 1.98 and 2.01 Å; nearest metal Zn at 2.92 Å", "moved_from_there_Å": 0.43, "s_electrons_gained_in_r²SCAN": 0.08, "initial-state_shift_in_r²SCAN_eV": 0.63, "of_which_the_change_from_the_perfect_film_eV": 0.62, "shift_with_the_hole_eV": {"r²SCAN": -0.18, "LAK": -0.25, "HSE06": -0.28}}], "other_atoms_within_4_Å": {"columns": "the atom (and its neighbours), its distance from the defect in Å, its initial-state shift in r²SCAN, and the change in that from the perfect film, in eV", "rows": ["O 147 (In2Zn2) 2.09 -0.60 -0.44", "Zn 48 (5 O, was 4 O) 2.34 0.08 -0.13", "Zn 43 (4 O) 2.59 -0.03 0.09", "O 77 (In2Zn2) 2.66 0.09 0.15", "In 3 (6 O) 2.66 0.03 -0.01", "O 146 (In2Zn2) 2.73 0.32 0.27", "O 92 (In3) 2.80 -0.33 -0.31", "O 109 (In4) 2.81 -0.23 -0.20", "O 103 (Zn4) 2.90 0.03 -0.06", "O 120 (InZn3) 2.94 -0.34 -0.47", "O 96 (InZn3) 2.96 0.20 -0.10", "Zn 64 (5 O) 3.03 -0.31 -0.41", "O 127 (In2Zn2) 3.03 0.26 -0.06", "In 20 (6 O) 3.03 0.18 0.01", "O 145 (InZn3) 3.08 0.20 -0.08", "O 130 (InZn2) 3.20 0.30 0.02", "In 18 (4 O) 3.43 0.61 0.01", "O 74 (InZn3) 3.46 -0.20 -0.02", "O 73 (In4, was In3) 3.47 -0.34 -0.12", "O 82 (InZn3) 3.49 -0.08 -0.24", "O 142 (InZn3) 3.49 -0.05 -0.11", "In 12 (5 O) 3.53 0.12 0.15", "Zn 71 (4 O) 3.54 -0.32 -0.15", "Zn 41 (4 O) 3.59 -0.15 -0.01", "In 26 (5 O) 3.82 -0.02 0.02", "O 100 (In3Ga) 3.87 0.10 0.02", "O 95 (In2Ga) 3.94 -0.38 -0.15", "Zn 70 (4 O) 3.97 -0.02 -0.23"]}, "initial-state_shifts_in_r²SCAN_of_the_cell's_89_O": {"mean_change_from_the_perfect_film_of_the_18_within_4_Å_eV": -0.14, "greatest_eV": {"here": 1.0, "at_the_same_sites_in_the_perfect_film": 1.01}, "number_over_+0.8_eV": {"here": 1, "at_the_same_sites_in_the_perfect_film": 1}}, "rough_addition_to_the_shifts_beside_the_defect_if_it_were_alone,_with_no_background_or_free_carriers,_as_a_point_charge_in_the_film's_calculated_static_permittivity_eV": -0.2, "mean_seconds_for_one_hole_on_16_vCPUs,_with_the_last_two_starting_from_r²SCAN's_orbitals": {"the start in PBEsol": 240, "r²SCAN": 423, "LAK": 565, "HSE06": 2740}, "run_times": ["r²SCAN ground state, with core levels and field gradients, in VASP, 2 runs (162 atoms): 558 to 793 s each on 16 vCPUs (AMD EPYC).", "single points with a core hole in r²SCAN, then LAK, then HSE06, in VASP, 4 runs (162 atoms): 3,457 to 4,864 s each on 16 vCPUs (AMD EPYC).", "LAK ground state, with core levels and field gradients, in VASP (162 atoms): 589 s on 16 vCPUs (Intel Xeon).", "HSE06 ground state, with core levels and field gradients, in VASP (162 atoms): 3,716 s on 16 vCPUs (AMD EPYC)."]}